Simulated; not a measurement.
{"formula": "IrP3", "space_group": "Im-3", "property": "orbital make-up of the electronic states", "method": {"name": "r²SCAN, with Löwdin's projections of the states", "program": "our DFT code", "known_error": "In our tests on 61 crystals, our DFT code and VASP agreed within 0.05 eV on a centre and 1 point on a share nine times in ten, but another choice of orbitals often changes a share by 10 to 60% of itself, and typically moves a centre by 0.1 eV, or by 0.3 for an early metal's d and 0.7 for a metal's p."}, "notes": ["Our DFT code projects the states on free atoms' orbitals, made orthogonal by Löwdin's method, and our own script averages over energy, so counts and shares are approximate.", "A shell's centre is the mean energy of the middle 80% of its filled states, over all its element's atoms, and its marks are the means around their 10% and 90% points. Its count includes its share of the bonds, so a formally empty shell has one too.", "Energies are from the valence-band top, and states are counted down to −12 eV, or −17 for P 3p. A shell may have gaps between its marks, so its centre is a mean and needn't be a level. Weight in a distant band can pull a mark far out, and the centre too.", "The shares of the highest filled and the lowest empty state are means over any states that are degenerate with them. Those within 0.3 eV can differ, since a flatter band nearby can outweigh that state.", "The rest of the states lies in shells that aren't named, such as most elements' outer s, or in no orbital, as between the atoms. Most metals' empty p shells aren't projected on, so their neighbours' counts and shares take in part of that weight.", "These states are calculated without spin–orbit coupling, which would split Ir 5d."], "caution": "The crystal's structure or ground state is in some doubt; see the notes after the results.", "values": {"filled_shells": {"Ir 5d": {"electrons_per_atom": 7.7, "centre_eV": -4.64, "lower_mark_eV": -7.4, "upper_mark_eV": -2.8}, "P 3p": {"electrons_per_atom": 3.4, "centre_eV": -5.46, "lower_mark_eV": -10.4, "upper_mark_eV": -2.4}}, "shares_within_0.3_eV_of_the_valence_band_top_percent": {"P 3p": 86, "Ir 5d": 3, "the rest": 11}, "shares_within_0.3_eV_of_the_conduction_band_bottom_percent": {"P 3p": 37, "Ir 5d": 28, "the rest": 34}, "shares_of_the_highest_filled_state_percent": {"P 3p": 92, "the rest": 8}, "shares_of_the_lowest_empty_state_percent": {"Ir 5d": 32, "P 3p": 30, "the rest": 38}}, "structure": {"cell": {"a": 8.043}, "sites": [["Ir", "8c", 0.25, 0.25, 0.25], ["P", "24g", 0, 0.1393, 0.3542]], "relaxed_in": "r²SCAN", "starting_structure": "a calculated one from the Materials Project"}, "ground_state": {"method": "r²SCAN", "program": "our DFT code", "energy_above_hull_meV_per_atom": 0, "magnetic_order": "none"}, "notes_on_the_results": {"notes": ["The remaining notes are on the crystal's structure and ground state.", "In r²SCAN, a gap as narrow as this crystal's is often half the real one, or less."]}, "run_times": {"this_property": ["Our DFT code, r²SCAN single point with density of states (16 atoms, 5×5×5 k-mesh, 10×10×10 k-mesh for the density of states): 7 s on 16 vCPUs (AMD EPYC)."]}}